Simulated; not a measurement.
{"formula": "GaTe", "space_group": "P6_3/mmc", "property": "point defect", "of": {"defect": "O on Te's site"}, "method": {"name": "r²SCAN+rVV10 supercell at one k-point, searched from several starting structures in PBEsol, corrected for its size, and set against HSE06's band edges", "program": "VASP 6.6.1, with our DFT code for the band edges and the permittivity, and pydefect 0.10.1 for the correction", "known_error": "This sort of defect wasn't checked systematically, but donors' levels deeper than 0.1 eV were 0.4 eV from measured ones on average, and anion vacancies' 0.6 eV; formation energies were 0.5 eV off for Schottky and Frenkel pairs, nearly all in halides, and a like calculation of neutral oxygen vacancies was 0.8 eV off."}, "notes": ["Charges from +2 to −2 were calculated, in a supercell of 56 atoms whose images lie 10.8 Å apart. There, at one mean-value k-point, away from Γ, VASP relaxed 17 defect structures with PBEsol, and then, with r²SCAN+rVV10, the best at each charge that the defect held. A relaxation stops, often at its first step in the second functional, once it is predicted to gain under 4 meV more in the first or 8 meV in the second, and that gain is counted. One that runs out of steps may have up to 50 meV left. The size correction (after Kumagai and Oba) uses a static permittivity of 7.1 to 11.5 by axis.", "O₂ is taken as no richer than at 1000 K and 1 bar, and all else is at 0 K.", "An electron that might trap itself beside it wasn't sought. Only the nearest neighbours are listed, so longer bonds may be left out.", "The remaining notes are on the crystal's structure and ground state.", "Without spin–orbit coupling, a narrow gap in r²SCAN+rVV10 of a compound of Sb, Te, Hg or Tl can be too wide as well as too narrow."], "caution": "Some of these results are doubtful; see the notes after them.", "values": {"host_band_gap_eV": 0.89, "stable_charges": [0], "transition_levels": [], "formation_energy_with_fermi_level_at_valence_band_top_eV": {"0": 1.41, "-1": 2.47, "-2": 3.6}, "formation_energy_with_fermi_level_in_mid_gap_eV": 1.41, "growth_for_these_energies": {"favours_the_defect": "most", "chemical_potentials_from_elements_at_0_K_eV": {"O": -3.59, "Te": -0.82}, "in_equilibrium_with": ["solid GaO from our own calculations"]}}, "structure": {"cell": {"a": 4.068, "c": 16.986}, "sites": [["Ga", "4f", "1/3", "2/3", 0.1786], ["Te", "4f", "1/3", "2/3", 0.6044]], "relaxed_in": "r²SCAN+rVV10", "starting_structure": "a calculated one from the Materials Project"}, "ground_state": {"method": "r²SCAN+rVV10", "program": "our DFT code", "energy_above_hull_meV_per_atom": 0, "magnetic_order": "none"}, "notes_on_the_results": {"notes": ["Aligned by the mean electrostatic potential, HSE06's valence-band top lies 0.16 eV below r²SCAN+rVV10's, and its conduction-band bottom 0.25 eV above r²SCAN+rVV10's, whose gap is 0.48 eV with the supercell's settings. These values leave out spin–orbit coupling, which narrows the ground state's gap by 0.09 eV. Unless it is said below, a deep level stays put while those edges move, so its depth changes by that edge's shift.", "The defect is neutral at every Fermi level, with no level in the gap. No negative state was found to be stable in the gap (though the crossing (0/−1) lies only 0.17 eV inside the conduction band).", "At a charge of 0, it has 3 Ga at 1.99 Å, where Te had 3 Ga at 2.66 Å, and lies 0.8 Å off the site.", "At a charge of −2 it or the atoms near it can rearrange, but the best such structure that was found misses being stable by 0.41 eV where it comes nearest: it has 3 Ga at 1.90 to 2.09 Å, where Te had 3 Ga at 2.66 Å, and lies 1.0 Å off the site, and one Ga atom has moved 1.4 Å towards the defect's site.", "With the Fermi level at the valence-band top, the formation energy is 5.29 eV at a charge of +2. By these runs that charge is never stable, and in a larger cell the defect may not keep it."]}, "run_times": {"this_property": ["Our DFT code, r²SCAN single point, 2 runs (8 atoms): 8 s (72 k-points) and 10 s (243 k-points) on 4 vCPUs (AMD EPYC).", "Our DFT code, r²SCAN single point with band energies, 4 runs (8 atoms): from 7 s (98 k-points, bands at 4 k-points) to 18 s (128 k-points, bands at 79 k-points) on 4 vCPUs (AMD EPYC), summing to 44 s.", "Our DFT code, HSE06 single point with band energies (8 atoms, 98 k-points, bands at 1 k-point): 41 s on 16 vCPUs (AMD EPYC).", "Our DFT code, r²SCAN DFPT Γ-point phonons, permittivity and Born charges with their ground state (8 atoms, 128 k-points, 432-point k-mesh for the density and further k-points of its own for the field's response): 47 s on 16 vCPUs (AMD EPYC).", "pydefect, finite-size charge corrections, 17 runs: 2 to 3 s each on 4 vCPUs (Intel Xeon), summing to 36 s.", "Its runs, timed or not, include those on the perfect crystal, and any on an element, but not those behind its hull of competing phases."]}}